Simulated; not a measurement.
{"series": "Responses to fields and strains: Wurtzites with 4 Ca on cation sites and 4 Hf on cation sites, in a cell of 48 formula units, stress-free", "what_changes": "the host", "about": "These values are gathered from the members' own records, and the series may have further members that aren't given here. A pair of members is compared in the methods that have both. The methods disagree on it if two put it in opposite orders, each by more than any stated margin, and it's otherwise too close to tell if one is within that margin. Signs are counted likewise. A percentage is null where the mean size is within the margin. Agreement between methods doesn't show that they're right.", "quantities": [{"quantity": "the wurtzite phase's static permittivity along c", "methods_and_checks": [{"for": ["AlN", "Al0.75Sc0.25N", "Al0.67Sc0.33N"], "about": "DFT, for one domain at 0 K, from structures that the learned potential PET-MAD proposed. Each functional has its own relaxations. Against measurements, the static permittivity of stress-free cells in r²SCAN+rVV10 had errors of −35 to +15% (9 values) in AlN and its alloys."}, {"for": ["GaN"], "about": "DFT, for one domain at 0 K, from structures that the learned potential PET-MAD proposed. Each functional has its own relaxations. Against measurements, the static permittivity of stress-free cells in r²SCAN+rVV10 had errors of +0 to +1% (2 values) in GaN."}], "members": [{"member": "AlN", "r²SCAN+rVV10": 10.94, "r²SCAN": 10.98, "PBEsol": 11.74, "LDA": 11.46, "HSE06": 10.92}, {"member": "GaN", "r²SCAN+rVV10": 12.24, "r²SCAN": 12.35, "PBEsol": 13.05, "LDA": 12.56, "HSE06": 11.97}, {"member": "Al0.75Sc0.25N", "r²SCAN+rVV10": 14.21, "r²SCAN": 14.18, "PBEsol": 15.48, "LDA": 15.39, "HSE06": 14.13}, {"member": "Al0.67Sc0.33N", "r²SCAN+rVV10": 15.88, "r²SCAN": 15.55, "PBEsol": 18.64, "LDA": 21.51, "HSE06": 15.66}], "agreement": {"margin": 0.05, "all methods": {"on_each_member's_sign": {"agree": 4, "disagree": 0}, "on_each_pair's_order": {"agree": 6, "disagree": 0}}, "r²SCAN against r²SCAN+rVV10": {"on_each_member's_sign": {"agree": 4, "disagree": 0}, "on_each_pair's_order": {"agree": 6, "disagree": 0}, "mean_difference": -0.0525, "mean_absolute_difference_as_percent_of_the_mean_size": 1.0, "mean_absolute_difference_in_changes_between_members_as_percent_of_their_mean_size": 8.3}, "PBEsol against r²SCAN+rVV10": {"on_each_member's_sign": {"agree": 4, "disagree": 0}, "on_each_pair's_order": {"agree": 6, "disagree": 0}, "mean_difference": 1.41, "mean_absolute_difference_as_percent_of_the_mean_size": 10.6, "mean_absolute_difference_in_changes_between_members_as_percent_of_their_mean_size": 37.8}, "LDA against r²SCAN+rVV10": {"on_each_member's_sign": {"agree": 4, "disagree": 0}, "on_each_pair's_order": {"agree": 6, "disagree": 0}, "mean_difference": 1.91, "mean_absolute_difference_as_percent_of_the_mean_size": 14.4, "mean_absolute_difference_in_changes_between_members_as_percent_of_their_mean_size": 98.8}, "HSE06 against r²SCAN+rVV10": {"on_each_member's_sign": {"agree": 4, "disagree": 0}, "on_each_pair's_order": {"agree": 6, "disagree": 0}, "mean_difference": -0.147, "mean_absolute_difference_as_percent_of_the_mean_size": 1.1, "mean_absolute_difference_in_changes_between_members_as_percent_of_their_mean_size": 5.3}}}, {"quantity": "the wurtzite phase's e33, in C/m²", "methods_and_checks": [{"for": ["AlN", "Al0.75Sc0.25N", "Al0.67Sc0.33N"], "about": "DFT, for one domain at 0 K, from structures that the learned potential PET-MAD proposed. Each functional has its own relaxations. Against measurements, the constants e of stress-free cells in r²SCAN+rVV10 had errors of −13 to +24% (14 values) in AlN and its alloys."}, {"for": ["GaN"], "about": "DFT, for one domain at 0 K, from structures that the learned potential PET-MAD proposed. Each functional has its own relaxations. This quantity wasn't checked against measurements in GaN."}], "members": [{"member": "AlN", "r²SCAN+rVV10": 1.73, "r²SCAN": 1.67, "PBEsol": 1.83, "LDA": 1.91, "HSE06": 1.74}, {"member": "GaN", "r²SCAN+rVV10": 1.13, "r²SCAN": 1.06, "PBEsol": 1.1, "LDA": 1.17, "HSE06": 1.09}, {"member": "Al0.75Sc0.25N", "r²SCAN+rVV10": 2.62, "r²SCAN": 2.52, "PBEsol": 2.85, "LDA": 3.04, "HSE06": 2.64}, {"member": "Al0.67Sc0.33N", "r²SCAN+rVV10": 3.22, "r²SCAN": 3.02, "PBEsol": 3.76, "LDA": 4.54, "HSE06": 3.19}], "agreement": {"margin": 0.015, "all methods": {"on_each_member's_sign": {"agree": 4, "disagree": 0}, "on_each_pair's_order": {"agree": 6, "disagree": 0}}, "r²SCAN against r²SCAN+rVV10": {"on_each_member's_sign": {"agree": 4, "disagree": 0}, "on_each_pair's_order": {"agree": 6, "disagree": 0}, "mean_difference": -0.108, "mean_absolute_difference_as_percent_of_the_mean_size": 4.9, "mean_absolute_difference_in_changes_between_members_as_percent_of_their_mean_size": 6.3}, "PBEsol against r²SCAN+rVV10": {"on_each_member's_sign": {"agree": 4, "disagree": 0}, "on_each_pair's_order": {"agree": 6, "disagree": 0}, "mean_difference": 0.21, "mean_absolute_difference_as_percent_of_the_mean_size": 10.3, "mean_absolute_difference_in_changes_between_members_as_percent_of_their_mean_size": 25.7}, "LDA against r²SCAN+rVV10": {"on_each_member's_sign": {"agree": 4, "disagree": 0}, "on_each_pair's_order": {"agree": 6, "disagree": 0}, "mean_difference": 0.49, "mean_absolute_difference_as_percent_of_the_mean_size": 22.5, "mean_absolute_difference_in_changes_between_members_as_percent_of_their_mean_size": 57.0}, "HSE06 against r²SCAN+rVV10": {"on_each_member's_sign": {"agree": 4, "disagree": 0}, "on_each_pair's_order": {"agree": 6, "disagree": 0}, "mean_difference": -0.01, "mean_absolute_difference_as_percent_of_the_mean_size": 1.1, "mean_absolute_difference_in_changes_between_members_as_percent_of_their_mean_size": 3.1}}}, {"quantity": "the wurtzite phase's d33 with its plane clamped, in pm/V", "methods_and_checks": [{"for": ["AlN", "Al0.75Sc0.25N", "Al0.67Sc0.33N"], "about": "DFT, for one domain at 0 K, from structures that the learned potential PET-MAD proposed. Each functional has its own relaxations. Against measurements, the constants d of stress-free cells in r²SCAN+rVV10 had errors of −22 to +28% (9 values) in AlN and its alloys."}, {"for": ["GaN"], "about": "DFT, for one domain at 0 K, from structures that the learned potential PET-MAD proposed. Each functional has its own relaxations. This quantity wasn't checked against measurements in GaN."}], "members": [{"member": "AlN", "r²SCAN+rVV10": 5.96, "r²SCAN": 5.76, "PBEsol": 6.88, "LDA": 6.91, "HSE06": 6.08}, {"member": "GaN", "r²SCAN+rVV10": 3.76, "r²SCAN": 3.56, "PBEsol": 3.9, "LDA": 3.9, "HSE06": 3.65}, {"member": "Al0.75Sc0.25N", "r²SCAN+rVV10": 13.74, "r²SCAN": 13.07, "PBEsol": 17.24, "LDA": 18.16, "HSE06": 14.04}, {"member": "Al0.67Sc0.33N", "note": "Its own record lists a doubt. The wurtzite phase's softest strain has a modulus of 49 GPa in r²SCAN+rVV10, 53 GPa in r²SCAN, 27 GPa in PBEsol, 12 GPa in LDA and 51 GPa in HSE06, so the constants d that involve it are uncertain.", "r²SCAN+rVV10": 21.6, "r²SCAN": 19.54, "PBEsol": 31.91, "LDA": 43.58, "HSE06": 21.49}], "agreement": {"margin": 0.05, "all methods": {"on_each_member's_sign": {"agree": 4, "disagree": 0}, "on_each_pair's_order": {"agree": 6, "disagree": 0}}, "r²SCAN against r²SCAN+rVV10": {"on_each_member's_sign": {"agree": 4, "disagree": 0}, "on_each_pair's_order": {"agree": 6, "disagree": 0}, "mean_difference": -0.783, "mean_absolute_difference_as_percent_of_the_mean_size": 6.9, "mean_absolute_difference_in_changes_between_members_as_percent_of_their_mean_size": 9.9}, "PBEsol against r²SCAN+rVV10": {"on_each_member's_sign": {"agree": 4, "disagree": 0}, "on_each_pair's_order": {"agree": 6, "disagree": 0}, "mean_difference": 3.72, "mean_absolute_difference_as_percent_of_the_mean_size": 33.0, "mean_absolute_difference_in_changes_between_members_as_percent_of_their_mean_size": 54.0}, "LDA against r²SCAN+rVV10": {"on_each_member's_sign": {"agree": 4, "disagree": 0}, "on_each_pair's_order": {"agree": 6, "disagree": 0}, "mean_difference": 6.87, "mean_absolute_difference_as_percent_of_the_mean_size": 61.0, "mean_absolute_difference_in_changes_between_members_as_percent_of_their_mean_size": 112.5}, "HSE06 against r²SCAN+rVV10": {"on_each_member's_sign": {"agree": 4, "disagree": 0}, "on_each_pair's_order": {"agree": 6, "disagree": 0}, "mean_difference": 0.05, "mean_absolute_difference_as_percent_of_the_mean_size": 1.4, "mean_absolute_difference_in_changes_between_members_as_percent_of_their_mean_size": 2.4}}}, {"quantity": "the wurtzite phase's thickness coupling kt², in %", "methods_and_checks": [{"for": ["AlN", "Al0.75Sc0.25N", "Al0.67Sc0.33N"], "about": "DFT, for one domain at 0 K, from structures that the learned potential PET-MAD proposed. Each functional has its own relaxations. Against measurements, the coupling of stress-free cells in r²SCAN+rVV10 had errors of −4 to +94% (7 values) in AlN and its alloys."}, {"for": ["GaN"], "about": "DFT, for one domain at 0 K, from structures that the learned potential PET-MAD proposed. Each functional has its own relaxations. This quantity wasn't checked against measurements in GaN."}], "members": [{"member": "AlN", "r²SCAN+rVV10": 9.6, "r²SCAN": 9.0, "PBEsol": 10.8, "LDA": 11.5, "HSE06": 9.9}, {"member": "GaN", "r²SCAN+rVV10": 3.8, "r²SCAN": 3.3, "PBEsol": 3.6, "LDA": 4.0, "HSE06": 3.6}, {"member": "Al0.75Sc0.25N", "r²SCAN+rVV10": 22.3, "r²SCAN": 20.8, "PBEsol": 26.4, "LDA": 28.9, "HSE06": 22.8}, {"member": "Al0.67Sc0.33N", "r²SCAN+rVV10": 33.1, "r²SCAN": 30.0, "PBEsol": 42.1, "LDA": 50.9, "HSE06": 33.1}], "agreement": {"margin": 0.15, "all methods": {"on_each_member's_sign": {"agree": 4, "disagree": 0}, "on_each_pair's_order": {"agree": 6, "disagree": 0}}, "r²SCAN against r²SCAN+rVV10": {"on_each_member's_sign": {"agree": 4, "disagree": 0}, "on_each_pair's_order": {"agree": 6, "disagree": 0}, "mean_difference": -1.43, "mean_absolute_difference_as_percent_of_the_mean_size": 8.3, "mean_absolute_difference_in_changes_between_members_as_percent_of_their_mean_size": 8.6}, "PBEsol against r²SCAN+rVV10": {"on_each_member's_sign": {"agree": 4, "disagree": 0}, "on_each_pair's_order": {"agree": 6, "disagree": 0}, "mean_difference": 3.52, "mean_absolute_difference_as_percent_of_the_mean_size": 21.1, "mean_absolute_difference_in_changes_between_members_as_percent_of_their_mean_size": 30.3}, "LDA against r²SCAN+rVV10": {"on_each_member's_sign": {"agree": 4, "disagree": 0}, "on_each_pair's_order": {"agree": 6, "disagree": 0}, "mean_difference": 6.62, "mean_absolute_difference_as_percent_of_the_mean_size": 38.5, "mean_absolute_difference_in_changes_between_members_as_percent_of_their_mean_size": 57.2}, "HSE06 against r²SCAN+rVV10": {"on_each_member's_sign": {"agree": 4, "disagree": 0}, "on_each_pair's_order": {"agree": 6, "disagree": 0}, "mean_difference": 0.15, "mean_absolute_difference_as_percent_of_the_mean_size": 1.5, "mean_absolute_difference_in_changes_between_members_as_percent_of_their_mean_size": 2.4}}}, {"quantity": "the wurtzite phase's C33, in GPa", "methods_and_checks": [{"for": ["AlN", "Al0.75Sc0.25N", "Al0.67Sc0.33N"], "about": "DFT, for one domain at 0 K, from structures that the learned potential PET-MAD proposed. Each functional has its own relaxations. Against measurements, the stiffness of stress-free cells in r²SCAN+rVV10 had errors of −16 to +14% (19 values) in AlN and its alloys."}, {"for": ["GaN"], "about": "DFT, for one domain at 0 K, from structures that the learned potential PET-MAD proposed. Each functional has its own relaxations. Against measurements, the stiffness of stress-free cells in r²SCAN+rVV10 had errors of −2 to +5% (5 values) in GaN."}], "members": [{"member": "AlN", "r²SCAN+rVV10": 290.0, "r²SCAN": 290.0, "PBEsol": 265.0, "LDA": 276.0, "HSE06": 286.0}, {"member": "GaN", "r²SCAN+rVV10": 299.0, "r²SCAN": 297.0, "PBEsol": 283.0, "LDA": 301.0, "HSE06": 299.0}, {"member": "Al0.75Sc0.25N", "r²SCAN+rVV10": 191.0, "r²SCAN": 193.0, "PBEsol": 165.0, "LDA": 168.0, "HSE06": 188.0}, {"member": "Al0.67Sc0.33N", "r²SCAN+rVV10": 149.0, "r²SCAN": 155.0, "PBEsol": 118.0, "LDA": 104.0, "HSE06": 149.0}], "agreement": {"margin": 1.5, "all methods": {"on_each_member's_sign": {"agree": 4, "disagree": 0}, "on_each_pair's_order": {"agree": 6, "disagree": 0}}, "r²SCAN against r²SCAN+rVV10": {"on_each_member's_sign": {"agree": 4, "disagree": 0}, "on_each_pair's_order": {"agree": 6, "disagree": 0}, "mean_difference": 1.5, "mean_absolute_difference_as_percent_of_the_mean_size": 1.1, "mean_absolute_difference_in_changes_between_members_as_percent_of_their_mean_size": 4.7}, "PBEsol against r²SCAN+rVV10": {"on_each_member's_sign": {"agree": 4, "disagree": 0}, "on_each_pair's_order": {"agree": 6, "disagree": 0}, "mean_difference": -24.5, "mean_absolute_difference_as_percent_of_the_mean_size": 10.5, "mean_absolute_difference_in_changes_between_members_as_percent_of_their_mean_size": 8.4}, "LDA against r²SCAN+rVV10": {"on_each_member's_sign": {"agree": 4, "disagree": 0}, "on_each_pair's_order": {"agree": 6, "disagree": 0}, "mean_difference": -20.0, "mean_absolute_difference_as_percent_of_the_mean_size": 9.0, "mean_absolute_difference_in_changes_between_members_as_percent_of_their_mean_size": 27.3}, "HSE06 against r²SCAN+rVV10": {"on_each_member's_sign": {"agree": 4, "disagree": 0}, "on_each_pair's_order": {"agree": 6, "disagree": 0}, "mean_difference": -1.75, "mean_absolute_difference_as_percent_of_the_mean_size": 0.8, "mean_absolute_difference_in_changes_between_members_as_percent_of_their_mean_size": 2.7}}}]}